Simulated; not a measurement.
{"formula": "LaY14Zr", "space_group": "P4/mmm", "property": "Bader charges", "method": {"name": "r²SCAN, with Bader's analysis of the density", "program": "our DFT code", "known_error": "In our tests on over 100 crystals, our DFT code's and VASP's mean charges of an element differed by 0.01 e in the median, and by about 0.3 e at most, in perchlorates, where our DFT code's match a calculation with all the electrons."}, "notes": ["Sites are numbered by element in the order of the structure's list, and are given only where an element's atoms differ by 0.05 e or more.", "A Bader charge is not an oxidation state: in a salt it's usually smaller, and in an alloy it also counts how the atoms share the space.", "Our own script averages the atoms' charges, and gives any maximum of the density on a bond between two like atoms of a non-metal or metalloid to those atoms.", "The remaining notes are on the crystal's structure and ground state.", "r²SCAN can give a metal moments that are too large, or that the real one lacks, and can choose the wrong order."], "caution": "Some of these results are doubtful; see the notes after them.", "values": {"mean_charges_e": null}, "structure": {"cell": {"a": 7.363, "c": 9.741}, "sites": [["La", "1a", 0, 0, 0], ["Y", "1b", 0, 0, 0.5], ["Y", "1d", 0.5, 0.5, 0.5], ["Y", "2e", 0, 0.5, 0.5], ["Y", "2f", 0, 0.5, 0], ["Y", "8r", 0.2565, 0.2565, 0.242], ["Zr", "1c", 0.5, 0.5, 0]], "relaxed_in": "r²SCAN", "starting_structure": "a calculated one from the Alexandria database"}, "ground_state": {"method": "r²SCAN", "program": "our DFT code", "energy_above_hull_meV_per_atom": 81, "magnetic_order": "antiferromagnetic"}, "notes_on_the_results": {"notes": ["A run for this analysis departs from the ground state's: the energy differs by over 25 meV per atom and a moment differs by 0.63 μB. So one of the two isn't converged, or they are in different states. For that reason its figures, which follow, don't count as the crystal's values.", "Bader charges, in e, as each element's mean: Y +0.28 and Zr −2.39.", "The density has maxima away from the nuclei, whose 1.29 electrons per formula unit belong to no atom.", "Some are so faint that a small change of the density could remove them. La has −0.30 e with them and about −0.43 without, so its charge is not settled.", "Where an element's atoms differ, their charges by site are: Y1 −0.02, Y2 +0.34, Y3 +0.14, Y4 +0.46 and Y5 +0.31.", "The atoms' regions have mean volumes, in Å³, of: La 38.0, Y 30.4 and Zr 51.7. They leave out 2% of the cell, where the density is under 0.001 electrons per bohr³ or belongs to no atom."]}, "run_times": {"this_property": ["Our DFT code, r²SCAN single point with Bader charges, 2 runs (64 atoms, 64 k-points, spin-polarised): 24 to 26 min each on 16 vCPUs (Intel Xeon)."]}}